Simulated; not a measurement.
{"formula": "YBiNi2O6", "space_group": "R3", "property": "surface energy and band edges", "of": {"face": "(1 0 -1 4)", "terminations": ["O, with 2 O at 0.90 Å beneath it as cut", "O, with 2 O at 0.68 Å beneath it as cut"]}, "method": {"name": "r²SCAN+U (U = 2.4 eV on Ni) on a slab", "program": "dft"}, "notes": ["The cut parts a slightly buckled plane of atoms, and a face that ends in the whole plane can have very different values.", "The cut breaks 9.5 Ni–O (2.07 to 2.14 Å), 7.1 Y–O (2.20 to 2.36 Å) and 2.4 Bi–O (2.15 Å) bonds per nm², for the two new faces together.", "The slab's two sides differ, so its energy and stress are their means, and any pair of numbers is in the order of the terminations.", "With a U, the d or f electrons at a face may have several states, and no other was sought.", "The slab is bare and stoichiometric. A learned potential (PET-OMat) chose its cut.", "The values leave out spin–orbit coupling.", "The remaining notes are on the crystal's structure and ground state.", "In our tests on oxides of divalent Mn or Ni, the gap in r²SCAN with a U was mostly too narrow, by up to 1.8 eV.", "r²SCAN+U can choose the wrong magnetic order, or give one to a crystal that really has none."], "caution": "Some of these results are doubtful; see the notes after them.", "structure": {"cell": {"a": 5.374, "c": 14.348}, "sites": [["Y", "3a", 0, 0, 0], ["Bi", "3a", 0, 0, 0.4895], ["Ni", "3a", 0, 0, 0.2853], ["Ni", "3a", 0, 0, 0.7881], ["O", "9b", 0.0151, 0.3148, 0.8824], ["O", "9b", 0.0247, 0.6285, 0.0532]], "relaxed_in": "r²SCAN+U (U = 2.4 eV on Ni)", "starting_structure": "a calculated one from the Alexandria database", "slab": {"atoms": 60, "thickness_A": 17.0, "surface_cell": {"a": 5.37, "b": 7.83, "gamma": 90.0}}}, "values": {"mean_surface_energy_J_per_m2": null, "ionisation_energy_eV": null, "electron_affinity_eV": null}, "ground_state": {"method": "r²SCAN+U", "program": "dft", "energy_above_hull_meV_per_atom": 28, "magnetic_order": "ferrimagnetic"}, "notes_on_the_results": {"notes": ["Those differ slightly, which adds to the error of any difference between the runs, and can by itself fail a check.", "As cut, the slab has an electric field inside, from a polar cut or from charge that passes between its sides, and it wasn't relaxed. Another termination of this face needn't have one. Such a field tilts a slab's levels, and makes its energy depend on its thickness. So its figures are unreliable, and none is given as a value.", "The remaining notes are on the crystal's structure and ground state.", "Its opposed Ni moments are equal, as in an antiferromagnet, and it counts as ferrimagnetic only because no symmetry relates their sites."], "on_the_method": {"known_error": "None applies, since it gives no value."}}, "run_times": {"this_property": ["The learned potential PET-OMat, first guess at the structure, which DFT may not use (10 atoms): 11 s on 4 vCPUs (AMD EPYC).", "The learned potential PET-OMat, screening and relaxations of candidate slabs, 4 runs (at most 96 atoms): from 89 s (1 face) to 4.8 min (14 faces) on 16 vCPUs (AMD EPYC), summing to 12 min.", "r²SCAN+U single point, 2 runs (50 atoms, spin-polarised, cell with vacuum): 2.1 min (16 k-points) and 12 min (121 k-points) on 16 vCPUs.", "r²SCAN+U single point, 5 runs (spin-polarised): from 20 s (10 atoms, 96 k-points) to 50 s (20 atoms, 48 k-points) on 4 vCPUs (AMD EPYC), summing to 2.6 min.", "r²SCAN+U single point, 23 runs (spin-polarised): from 15 s (20 atoms, 56 k-points) to 8.1 min (60 atoms, 77 k-points, cell with vacuum) on 16 vCPUs (AMD EPYC), summing to 68 min.", "r²SCAN+U single point, 3 runs (spin-polarised, cell with vacuum): from 13 min (100 atoms, 60 k-points) to 19 min (120 atoms, 44 k-points) on 32 vCPUs (AMD EPYC), summing to 46 min.", "r²SCAN+U relaxation in a fixed cell, 5 runs (spin-polarised, cell with vacuum): from 44 s (30 atoms, 9 k-points, 7 steps) to 12 min (100 atoms, 15 k-points, 11 steps) on 16 vCPUs (AMD EPYC), summing to 24 min.", "r²SCAN+U single point with band energies, 2 runs (spin-polarised, cell with vacuum): 7.6 min (50 atoms, 110 k-points, bands at 38 k-points) and 9.8 min (100 atoms, 18 k-points, bands at 22 k-points) on 16 vCPUs (AMD EPYC).", "r²SCAN+U single point with band energies (10 atoms, 4×4×4 k-mesh, bands at 1 k-point, spin-polarised): 8 s on 4 vCPUs (AMD EPYC).", "HSE06 single point (10 atoms, 4×4×4 k-mesh, spin-polarised): 26 s on 16 vCPUs (AMD EPYC).", "HSE06 single point, 2 runs (spin-polarised, cell with vacuum): 3.6 min (30 atoms, 16 k-points) and 6.2 min (60 atoms, 6 k-points) on 16 vCPUs (AMD EPYC).", "Together these used 63 vCPU-hours.", "These runs were for 7 cuts of its faces together."]}}